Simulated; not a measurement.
{"formula": "Fe3Rh2", "space_group": "I4/mmm", "property": "magnetocrystalline anisotropy and orbital moments", "method": {"name": "r²SCAN with spin–orbit coupling, in the projected form, by second variation, summed by tetrahedra", "program": "dft", "known_error": "On 20 ferromagnetic metals in our tests, given their measured structures and orders, it had the measured easy direction for 16 and the anisotropy constant within a factor of two for 10, but another order can reverse its sign. r²SCAN has no unique form for spins that can tilt. On 60 random magnets with small cells, in the DFT code but with smearing, older PAW data and coarser k-meshes, the spin–orbit part in its multicollinear form, which we trust less, differed from the projected form's by a median of 21%, and had the other sign for 6. In the projected form, second variation came within 10% of self-consistent runs for 56 of the 58 of those that had both."}, "notes": ["The anisotropy field is 2K/M, the magnetic hardness is √(K/μ₀M²), and the bound on the energy product is for a coercivity as large as that field.", "The anisotropy is for 0 K, and includes the dipolar energy. We haven't tested the orbital moments against measurements.", "An element's sites are numbered as they come in the structure.", "The remaining notes are on the crystal's structure and ground state.", "r²SCAN puts the magnetic metals Cr, Fe and Co too low in energy beside many of their compounds, so one that has been made can seem unstable, most of all where that element is among its competing phases.", "r²SCAN can give a metal moments that are too large, or that the real one lacks, and can choose the wrong order."], "caution": "The crystal's structure or ground state is in some doubt; see the notes after the results.", "structure": {"cell": {"a": 2.951, "c": 15.022}, "sites": [["Fe", "2a", 0, 0, 0], ["Fe", "4e", 0, 0, 0.2033], ["Rh", "4e", 0, 0, 0.3993]], "relaxed_in": "r²SCAN", "starting_structure": "a calculated one from the Alexandria database"}, "values": {"anisotropy_constant_MJ_per_m3": 0.49, "anisotropy_energy_meV_per_magnetic_atom": 0.067, "easy_axis": "c", "direction_is_clear_of_the_k_point_error": true, "anisotropy_field_T": 0.61, "magnetic_hardness_parameter": 0.39, "bound_on_the_energy_product_kJ_per_m3": 692, "spin_magnetisation_T": 2.04, "orbital_moments_μB": {"spins along c": {"Fe1": 0.074, "Fe2": 0.061, "Rh": 0.065}, "spins along a": {"Fe1": 0.07, "Fe2": 0.062, "Rh": 0.07}}}, "measured": ["Measured on Fe0.6Rh0.4 (alloy): saturation moment per atom 2.26 μB (0 K)."], "ground_state": {"method": "r²SCAN", "program": "dft", "energy_above_hull_meV_per_atom": 12, "magnetic_order": "ferromagnetic"}, "notes_on_the_results": {"notes": ["Spin–orbit coupling is added to the collinear state by second variation. In r²SCAN the spin moments within atomic spheres are Fe1 3.41, Fe2 3.15, Rh 1.08 μB. The magnetic atoms are taken to be those of Fe1 and Fe2.", "The easy axis is c. Spins at right angles to it, along a, cost 0.067 meV per magnetic atom more, so K = 0.49 MJ/m³, to within about 0.05 from the k-points and how they are summed.", "In meV per magnetic atom, the energy along a less that along c is made of +0.065 from spin–orbit coupling in second variation with smearing, +0.014 from removing the smearing and −0.012 from the dipolar fields between the atoms (without a sample's shape). Half the change in each element's spin–orbit energy is Fe +0.003, Rh +0.065. That splits what two elements cause together equally between them, and would add up to the first part if second order were exact.", "Orbital moments are means over a site's atoms, projected on orthogonalised (Löwdin) atomic orbitals, in second variation, and positive where parallel to the atom's spin.", "The dipolar part is summed over the spin density of the run without spin–orbit coupling. It leaves out each atom's field on itself, taking an atom to be all the points that lie nearest to it.", "In its projected form, r²SCAN sees the spin density only along the direction that is being tested, so a tilt of the spins away from that direction has no exchange field.", "The finest k-mesh has 5,400 points. The directions' energies are summed on it by tetrahedra, which have no smearing but converge more slowly with the k-mesh. The density, the spin and orbital moments and the elements' shares have a Gaussian smearing of 0.1 eV. The PAW data and the cutoff, of 561 eV, are the defaults of the DFT code.", "The remaining notes are on the crystal's structure and ground state.", "The ground state leaves out spin–orbit coupling, which is strong on Rh, and can change or remove the moments, and with them the order and any gap."]}, "run_times": {"this_property": ["r²SCAN single point (5 atoms, 675 k-points, spin-polarised): 32 s on 4 vCPUs (Intel Xeon).", "NumPy and SciPy, dipolar sum over the spin density: 3 s on 4 vCPUs (Intel Xeon).", "r²SCAN single point with force-theorem magnetic anisotropy, continued from the converged state (5 atoms, 675 k-points, 5,400-point k-mesh for the non-self-consistent bands, spin-polarised): 3.7 min on 4 vCPUs (Intel Xeon).", "Together these used 17 vCPU-minutes."]}}